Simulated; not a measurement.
{"film": "Rh", "face": "Rh(111)", "precursor": "Rh(EtCp)(cod)", "co_reactants": ["H2O"], "abbreviations": {"EtCpH": "1-ethylcyclopentadiene, C7H10", "EtCp": "ethylcyclopentadienyl, C7H9", "cod": "1,5-cyclooctadiene, C8H12"}, "about": "A calculated cycle of thermal atomic layer deposition (ALD), in growth on one face of the film itself, so it says nothing of nucleation on another material. Its values are calculated, and use a measurement only where they say so. The precursor and the process may never have been tried, and volatility wasn't calculated. * marks an adsorbed species, (g) a gas and (s) a solid. Formulas show which atoms are joined, and no multiple bonds.", "caveat": "In rev-vdW-DF2's tests of this slab with Cl, CO and an adatom, a finer k-mesh than the energies' moved an energy of adsorption by up to 0.01 eV (0.6%), a wider cell (where the site was the same) by 0.04 eV (2.1%), and more held layers by 0.06 eV (3.0%), where the percentages are of those energies' mean size. The clean slab has no moment in rev-vdW-DF2, but r²SCAN+rVV10 has a magnetic state that is 3 meV an atom lower, which isn't used.", "series": ["Thermal ALD on Rh(111) with H2O, in which the metal's precursor changes", "Thermal ALD on Rh(111) from Rh(EtCp)(cod), in which the co-reactant changes", "Thermal ALD from Rh(EtCp)(cod) and H2O, in which the film or its face changes"], "conditions": "Rh(EtCp)(cod) at 10 Pa for 2 s, then H2O at 100 Pa for 10 s, each followed by 5 s in vacuum.", "method": {"slab": "The slab was cut from the crystal at rev-vdW-DF2's lattice (a = 3.811 Å), and is 6.6 Å thick, with its lowest 50% of atoms held.", "dft": "Plane-wave PAW DFT in our DFT code. Each adsorbed fragment and each step was calculated alone on a slab about 11 to 14 Å wide. Learned potentials proposed poses and paths, and rev-vdW-DF2 gave the structures and the adsorbates' harmonic vibrations. r²SCAN+rVV10, optB88-vdW and RPBE are single points on those. optB88-vdW is close kin to rev-vdW-DF2, so their agreement shows little. RPBE has no dispersion, and can leave a molecule unbound on those structures, which acts as a false barrier to its landing, so its kinetics means little for bulky precursors.", "network": "The steps were listed by rule: the loss of each ligand, the scissions of small fragments, chosen transfers of H and of ligands, and the ways to volatile products. A step outside that list may be faster. A metal complex or silane that any of our cycles doses is taken only in the pose in which it lands, even where a step makes it on the face. Some have a form that is lower by 0.2 to about 2 eV, so such a step can be far too slow. A larger ligand breaks down only by the one or two routes that a rough search with the learned potential PET-MAD found easiest, and takes H in one order. That choice matters: for one Ru precursor, adding other cycles' carbon fragments cut the growth 7 to 600 times, and the precursor's own deposition thousands of times.", "rates": "Harmonic transition-state theory, on the adsorbates' own modes less a saddle's lowest, with those under 50 cm⁻¹ raised to that, and ideal gases with their full entropy. There's no tunnelling, and equivalent paths count once. Diffusion and a molecule's landing in its adsorbed state are assumed to have no barrier. An atom joins or leaves a solid, with no barrier, as a bare adatom. On a flat face a lone one usually lies well above the solid, so the last ligand may leave more easily at a real step or island. A metal atom can also do so with one of the face's O, as at a kink, and in a further run with one halogen. Either can give etching, which may or may not be real. Where DFT's layers of a compound film's own elements, or of Al or Zn, gather into islands, atoms also pass straight between those and the solids, which can speed etching as well as growth, though a step's values are a lone adatom's. Other atoms first have to leave theirs.", "simulation": "Our own mean-field rate equations, with 15 sites a nm² and nothing fitted to measurements, ran from the clean face for up to 100 cycles. Residues can go on building up for thousands, so even a growth that isn't marked as still changing may later fall, or stop. By-products never return, one with a metal, Si or B but no C or H leaves no faster than its vapour pressure in that functional allows (where it isn't also a reactant, and the calculated solids and 100 Pa of O2 can make it up; RPBE's is often many powers of ten above the others', and can give false etching), and the face keeps its structure. In a cycle, residues stay on top and block the face, and a solid that their chemical potentials favour is only noted. The precursor was also run by itself, on the steps that all its cycles on this face share, and once more with its metal's carbides, nitrides, oxides and phosphides free to grow and one atomic layer of the film within reach. Any carbon of its own can also become graphite, with no barrier, in a third such run, and in no other. In those three its own O, and its N except on a nitride, are crowded as its other fragments are. No other solid has a surface of its own, so the model can miss the growth of an oxide that ends a real window. The cycles ended sooner only where they repeated exactly, or were very slow to integrate. Any others are marked as still changing if their deposit varied by over 5% plus 0.005 atoms a nm² in the last 30, unless they swing. A swing's mean can depend on the time steps. Bare foreign adatoms that are under 1e-20 a site name no solid, unless the face also holds islands of them, or bare carbon chains.", "crowding": "A fragment's binding weakens as in DFT's layers of it, or of one with the same two or more atoms other than H, and steeply beyond the densest, which a small cell can make too sharp for a large ligand. Any other, and NH3, is raised by the layer's spreading pressure times its van der Waals footprint, and if it's volatile by at most its binding. Any attraction in DFT's layers is left out, unless single atoms gather into islands. A gas with a calculated vapour pressure counts as volatile above 1e-4 Pa, a sharp switch that can itself start or stop the growth. Only this cycle's own layers lend their curves, so another cycle on this face may crowd the same fragment differently. A molecule that may lie on top of the layer takes almost no room, so one that evaporates slowly can pile up past a layer. A metal complex's saddle is raised as its reactants are, and any other by the mean of its two sides. There are no hydrogen bonds between unlike species, so NH3 and H2O are hindered too much. In 5678 of our rev-vdW-DF2 calculations of a fragment or a saddle in a layer of another, made after this rule was chosen, the mean rise was 0.52 eV, and 0.80 eV by this rule, whose mean error was 0.50 eV (77% of the rises' mean size). 40% of those layers were of O, CO, Cl or F, and 75% on pure metals. A full layer can jam, since a step's products need their whole size in it, which can give a false lack of growth. Growth can be very sensitive to those sizes: making one residue 7% smaller cut one cycle's a hundredfold, and giving fragments that differ only in H their own sizes, in place of one, moved some onsets by over 200 K, in several functionals alike. The model also assumes that H crowds only H, that bare metal atoms crowd only each other, that a co-reactant's own O, N, halogen, Si, B, Al or Zn species crowd only each other (but for O beside a halide or oxide precursor), and that all the rest crowd each other. In DFT's layers those groups do crowd each other. The assumption stands in for a real layer's defects and for reactions on top of it, so the groups' amounts can add up to more than a real face holds. One further run has a single group. Where a layer was calculated in two cells, and its lone fragment binds more strongly in the wider one than in the narrower, that gain is left out, as is any smaller repulsion."}, "checks_against_measurements": ["This model missed our pass mark against published processes (70% of each outcome right, and temperatures within 50 K, better than guessing their median and 75% in order). So did an earlier version, whose cases guided its changes. It ran at its own doses, on flat faces, and is fitted to no case, but wasn't built blind to any. Growth counted, self-limited or not, at any temperature that the paper tried, unless one foreign solid stayed favoured. The figures are rev-vdW-DF2's. Its new cases are too few for a pass. Of 6 processes that grew the metal, it grew it in 3, but all of those are just old cases with one more dose. In 6 that grew an oxide or a nitride, it grew no metal, but nothing else either. For 7 precursors, its temperatures of decomposition were a mean 219 K from the published ones (42% of the absolute temperature; +162 K with its sign), or 120 K (23%; +40 K) if their carbon can become graphite, against 85 K for guessing their median. Many of the published ones are only upper bounds, and one is disputed. On the old cases, which are no test of the changes, it grew the metal in 19 of the 24 that did (RPBE in 4, and rev-vdW-DF2 in 2 if every adsorbate crowds every other), and wrongly in 3 of the 11 that didn't. It was off by 78 K (16%; +58 K) in 18 lowest reported temperatures of growth, against 47 K for guessing, and by 267 K (50%; +255 K) in 8 of decomposition, or 126 K (24%; +37 K) with graphite, against 86 K. Temperatures outside 50 to 650 °C count as those ends, and without graphite 9 of the 15 precursors didn't decompose below 650 °C. Most of the processes that grew the metal burn the ligands of Ru, Rh or Ir, and none confirms the model's growth from a chloride, or of a silicide or an aluminide.", "Against the tabulated enthalpies of 26 whole reactions of 12 precursors (halides, carbonyls and RuO₄), for each molecule of precursor, the mean absolute error was 1.57 eV (47% of the mean size) in rev-vdW-DF2, 1.59 (47%) in r²SCAN+rVV10, 1.94 (57%) in optB88-vdW and 1.76 (52%) in RPBE. Every one was too far uphill in every method, so the methods' spread doesn't show this error. VASP repeated three of them in all but RPBE, and was a further 0.05 to 0.36 eV uphill (2% to 13% of the error). In rev-vdW-DF2, 93 differences between them of over 0.3 eV (5.1 on average) were 15% off, and 95% had the right sign. So rev-vdW-DF2 missed our pass mark (0.5 eV and 15%). For 3 that burn two precursors' ligands, the mean absolute error was 5.53 eV (8.9% of the mean size) in rev-vdW-DF2, 4.46 (7.1%) in r²SCAN+rVV10, 5.67 (9.1%) in optB88-vdW and 4.88 (7.8%) in RPBE. So rev-vdW-DF2 missed our pass mark (the same).", "Against 15 barriers of small molecules on Ru, Rh, Ir and NiAl, derived from measurements (three are those of functionals that match molecular beams, one of them RPBE), the mean absolute error was 0.41 eV (46% of the mean size) in rev-vdW-DF2, 0.50 (55%) in r²SCAN+rVV10, 0.35 (39%) in optB88-vdW and 0.16 (18%) in RPBE. On average rev-vdW-DF2 put the 7 from the gas 0.56 eV (77%) too low, the 5 splittings on the surface 0.29 eV (31%) too low and the 3 recombinations 0.28 eV (22%) too high. In rev-vdW-DF2, 29 differences between them of over 0.2 eV (0.87 on average) were 58% off, and 86% had the right sign. So rev-vdW-DF2 missed our pass mark (0.2 eV and 25%, with differences under 50% off and 85% right in sign). RPBE met it. Trends between faces are barely tested. No measured case had a halogen, a precursor or a large ligand, or was on Mo or a silicide.", "Against 9 binding energies of H, O and small molecules on Ru, Rh and Ir, derived from measurements, the mean absolute error was 0.33 eV (29% of the mean size) in rev-vdW-DF2, 0.49 (43%) in r²SCAN+rVV10, 0.33 (29%) in optB88-vdW and 0.29 (25%) in RPBE. In rev-vdW-DF2, all of them were too strong. RPBE's error is mostly that of NH₃ and two alkanes, which it binds too weakly or not at all. In rev-vdW-DF2, 7 differences between them of over 0.2 eV (0.61 on average) were 25% off, and 100% had the right sign. So rev-vdW-DF2 missed our pass mark (0.2 eV and 25%, with differences under 50% off and 85% right in sign). Trends between faces are barely tested. No measured case had a halogen, a precursor or a large ligand, or was on Mo or a compound."], "this_network": {"fragments": 92, "steps": {"with a saddle": 123, "with an estimated top": 2}, "layers": 12}, "how_steps_are_given": "Each functional's list is the reaction energy and the barrier (electronic, in eV), and log10 of the rate constant per second at 200, 300 and 400 °C. All are for the bare face, and count from reactants that lie apart, so crowding changes them. A rate is the constant times each reactant's coverage, and a landing's is for one site at its dose's pressure. The bonds and the prefactor are rev-vdW-DF2's, and the prefactor goes with the electronic barrier at 300 °C. The lists of fastest steps rank only scissions, chosen transfers and desorption, and not additions or most other reverse steps, which may be faster.", "cycle": {"simulation": "rev-vdW-DF2's at 375 °C", "outcome": "self-limited growth", "its last cycle's balance for each Rh atom, to two figures, without traces but with side reactions, which an endless supply of gas can make huge": "Rh(EtCp)(cod)(g) + 29 H2O(g) → Rh(s) + 14 CO2(g) + 0.57 CO(g) + 40 H2(g)", "route": "One closed route along that cycle's net flows, for one unit of Rh. Others run beside it, so its net reaction needn't be the balance.", "net": {"reaction": "Rh(EtCp)(cod)(g) + 30 H2O(g) → Rh(s) + 15 CO2(g) + 81/2 H2(g)", "electronic energy, and free energy at 200, 300 and 400 °C with each gas at 1 bar, in eV": {"rev-vdW-DF2": [14.74, -5.23, -7.89, -10.66], "r²SCAN+rVV10": [18.01, -1.96, -4.62, -7.39], "optB88-vdW": [13.09, -6.88, -9.54, -12.31], "RPBE": [12.93, -7.04, -9.7, -12.47]}, "agreement": "The functionals agree on the sign at 300 °C, where they differ by up to 5.08 eV, or 64% of its mean size.", "by_other_methods": {"about": "Enthalpy at 298 K, partly from measurement. The gases and the solid's free atoms are in each method, in Gaussians, with rev-vdW-DF2's vibrations. The atoms condense by their elements' measured enthalpies of sublimation (CRC Handbook, 2000), and a compound forms from its elements in rev-vdW-DF2. It has no spin–orbit coupling, whose lowering of a heavy atom would put deposition further downhill. No rate or simulation uses it. Against the tabulated enthalpies of 12 reductions of gaseous halides and oxides by H₂, the mean absolute error was 0.46 eV (20% of the mean size) in ωB97M-V, 0.55 (23%) in ωB97M(2) and 0.35 (15%) in CCSD(T). So ωB97M-V missed our pass mark (0.5 eV and 15%). On the 26 reactions by which the slabs' methods were checked, the mean absolute error was 0.72 eV (21% of the mean size) in ωB97M-V, 0.85 (25%) in ωB97M(2) and 0.32 (9.4%) in CCSD(T). On the 3 that burn ligands, the mean absolute error was 1.68 eV (2.7% of the mean size) in ωB97M-V, 1.68 (2.7%) in ωB97M(2) and 0.32 (2.1%) in CCSD(T) (on the 1 that gave a value). No scored case had Rh or Ir.", "enthalpy_at_25_°C_eV": {"CCSD(T)": 13.48, "ωB97M-V": 13.05, "ωB97M(2)": 12.61}}}, "doses": [{"dose": "Rh(EtCp)(cod)", "sum": "Rh(EtCp)(cod)(g) → Rh(s) + CCHCHC(C)CHC* + 2 CCHCHC* + 7 H2(g)", "steps": [{"step": "Rh(EtCp)(cod)(g) → Rh(EtCp)(cod)*", "rev-vdW-DF2": [-1.56, 0.0, 3.7, 3.6, 3.6], "r²SCAN+rVV10": [-1.96, 0.0, 3.7, 3.6, 3.6], "optB88-vdW": [-1.63, 0.0, 3.7, 3.6, 3.6], "RPBE": [0.37, 0.37, -5.2, -4.4, -3.8]}, {"step": "Rh(EtCp)(cod)* → Rh(cyclo[C(CHCH3)CHCHCHCH])(cod)* + H*", "rev-vdW-DF2": [-1.87, 0.33, 10.4, 10.8, 11.1], "r²SCAN+rVV10": [-2.1, 0.25, 11.3, 11.5, 11.7], "optB88-vdW": [-1.77, 0.48, 8.8, 9.5, 10.0], "RPBE": [-0.56, 0.69, 6.6, 7.6, 8.4], "bonds_at_the_saddle": "C–H 1.43 Å", "log10_prefactor": 13.7}, {"step": "Rh(cyclo[C(CHCH3)CHCHCHCH])(cod)* → Rh(cod)* + cyclo[C(CHCH3)CHCHCHCH]*", "rev-vdW-DF2": [-0.7, 0.05, 12.8, 12.9, 12.9], "r²SCAN+rVV10": [-0.78, 0.04, 12.9, 13.0, 13.0], "optB88-vdW": [-0.7, 0.05, 12.8, 12.9, 13.0], "RPBE": [-1.11, 0.03, 13.0, 13.1, 13.1], "bonds_at_the_saddle": "Rh–C 2.34 Å", "log10_prefactor": 13.3}, {"step": "Rh(cod)* → Rh(cyclo[CH2CH2CHCHCH2CHCHCH])* + H*", "rev-vdW-DF2": [0.12, 0.98, 3.3, 4.9, 6.0], "r²SCAN+rVV10": [0.09, 0.9, 4.1, 5.5, 6.6], "optB88-vdW": [0.18, 1.06, 2.4, 4.2, 5.4], "RPBE": [0.2, 1.36, -0.8, 1.5, 3.2], "bonds_at_the_saddle": "C–H 1.18 Å", "log10_prefactor": 13.5}, {"step": "Rh(cyclo[CH2CH2CHCHCH2CHCHCH])* → Rh* + cyclo[CH2CH2CHCHCH2CHCHCH]*", "note": "Its top is the highest of several saddles.", "rev-vdW-DF2": [0.19, 1.14, 1.4, 3.3, 4.5], "r²SCAN+rVV10": [-0.02, 1.01, 2.8, 4.4, 5.5], "optB88-vdW": [0.3, 1.21, 0.6, 2.6, 4.0], "RPBE": [1.02, 1.96, -7.3, -4.0, -1.6], "bonds_at_the_saddle": "Rh–C 2.02 Å", "log10_prefactor": 13.3}, {"step": "cyclo[CH2CH2CHCHCH2CHCHCH]* → cyclo[CH2CHCHCHCH2CHCHCH]* + H*", "rev-vdW-DF2": [-0.43, 0.4, 9.9, 10.5, 10.9], "r²SCAN+rVV10": [-0.5, 0.38, 10.1, 10.6, 11.0], "optB88-vdW": [-0.34, 0.5, 8.9, 9.6, 10.2], "RPBE": [-0.25, 0.55, 8.4, 9.2, 9.8], "bonds_at_the_saddle": "C–H 1.48 Å", "log10_prefactor": 14.0}, {"step": "cyclo[CH2CHCHCHCH2CHCHCH]* → cyclo[CCHCH2CHCHCHCH2CH]* + H*", "rev-vdW-DF2": [0.06, 0.55, 8.6, 9.4, 10.0], "r²SCAN+rVV10": [0.03, 0.55, 8.5, 9.3, 9.9], "optB88-vdW": [0.13, 0.62, 7.8, 8.7, 9.4], "RPBE": [0.11, 0.61, 7.9, 8.8, 9.5], "bonds_at_the_saddle": "C–H 1.62 Å", "log10_prefactor": 14.2}, {"step": "cyclo[CCHCH2CHCHCHCH2CH]* → cyclo[CCCH2CHCHCHCH2CH]* + H*", "rev-vdW-DF2": [-0.12, 0.45, 9.4, 10.1, 10.5], "r²SCAN+rVV10": [-0.14, 0.46, 9.3, 10.0, 10.4], "optB88-vdW": [-0.06, 0.51, 8.8, 9.5, 10.1], "RPBE": [-0.08, 0.5, 8.9, 9.6, 10.1], "bonds_at_the_saddle": "C–H 1.57 Å", "log10_prefactor": 14.0}, {"step": "cyclo[CCCH2CHCHCHCH2CH]* → cyclo[CCCH2CHCHCCH2CH]* + H*", "rev-vdW-DF2": [-0.08, 0.58, 8.2, 9.0, 9.6], "r²SCAN+rVV10": [-0.11, 0.59, 8.0, 8.9, 9.5], "optB88-vdW": [0.08, 0.73, 6.6, 7.7, 8.5], "RPBE": [0.13, 0.79, 6.0, 7.2, 8.1], "bonds_at_the_saddle": "C–H 1.52 Å", "log10_prefactor": 14.1}, {"step": "cyclo[CCCH2CHCHCCH2CH]* → cyclo[CCCH2CHCHCCHCH]* + H*", "rev-vdW-DF2": [-0.29, 0.53, 9.0, 9.7, 10.3], "r²SCAN+rVV10": [-0.36, 0.49, 9.4, 10.1, 10.6], "optB88-vdW": [-0.18, 0.66, 7.6, 8.6, 9.3], "RPBE": [-0.19, 0.64, 7.9, 8.8, 9.5], "bonds_at_the_saddle": "C–H 1.49 Å", "log10_prefactor": 14.4}, {"step": "cyclo[CCCH2CHCHCCHCH]* → cyclo[CCCHCHCCHCHCH]* + H*", "rev-vdW-DF2": [-0.32, 0.69, 7.0, 8.1, 8.8], "r²SCAN+rVV10": [-0.42, 0.64, 7.4, 8.4, 9.2], "optB88-vdW": [-0.28, 0.76, 6.1, 7.4, 8.3], "RPBE": [-0.28, 0.75, 6.2, 7.5, 8.3], "bonds_at_the_saddle": "C–H 1.48 Å", "log10_prefactor": 14.1}, {"step": "cyclo[CCCHCHCCHCHCH]* → CCHCHCHCCHCHC*", "rev-vdW-DF2": [-0.56, 0.98, 3.1, 4.8, 6.1], "r²SCAN+rVV10": [-0.74, 0.96, 3.2, 4.9, 6.2], "optB88-vdW": [-0.52, 1.02, 2.5, 4.4, 5.7], "RPBE": [-0.53, 1.0, 2.8, 4.6, 5.9], "bonds_at_the_saddle": "C–C 1.95 Å", "log10_prefactor": 13.4}, {"step": "cyclo[C(CHCH3)CHCHCHCH]* → cyclo[C(CHCH2)CHCHCHCH]* + H*", "rev-vdW-DF2": [-0.15, 0.6, 7.4, 8.3, 9.0], "r²SCAN+rVV10": [-0.24, 0.57, 7.7, 8.6, 9.2], "optB88-vdW": [-0.04, 0.71, 6.2, 7.4, 8.2], "RPBE": [0.04, 0.75, 5.9, 7.1, 7.9], "bonds_at_the_saddle": "C–H 1.34 Å", "log10_prefactor": 13.6}, {"step": "cyclo[C(CHCH2)CHCHCHCH]* → cyclo[C(CHCH)CHCHCHCH]* + H*", "rev-vdW-DF2": [0.0, 0.54, 8.7, 9.5, 10.0], "r²SCAN+rVV10": [-0.07, 0.51, 9.0, 9.7, 10.2], "optB88-vdW": [0.11, 0.64, 7.6, 8.5, 9.2], "RPBE": [0.12, 0.66, 7.4, 8.4, 9.1], "bonds_at_the_saddle": "C–H 1.61 Å", "log10_prefactor": 14.2}, {"step": "cyclo[C(CHCH)CHCHCHCH]* → cyclo[C(CHC)CHCHCHCH]* + H*", "rev-vdW-DF2": [0.0, 0.55, 8.5, 9.3, 9.9], "r²SCAN+rVV10": [-0.05, 0.56, 8.4, 9.3, 9.9], "optB88-vdW": [0.05, 0.62, 7.8, 8.8, 9.4], "RPBE": [0.02, 0.59, 8.0, 9.0, 9.6], "bonds_at_the_saddle": "C–H 1.59 Å", "log10_prefactor": 14.2}, {"step": "CCHCHCHCCHCHC* → CHCHCHC* + CCHCHC*", "rev-vdW-DF2": [0.26, 1.37, -0.4, 2.1, 3.9], "r²SCAN+rVV10": [0.2, 1.45, -1.3, 1.3, 3.2], "optB88-vdW": [0.35, 1.34, -0.1, 2.3, 4.1], "RPBE": [0.24, 1.23, 1.1, 3.3, 4.9], "bonds_at_the_saddle": "C–C 1.98 Å", "log10_prefactor": 14.1}, {"step": "cyclo[C(CHC)CHCHCHCH]* → CHCHCHC(CH)CHC*", "rev-vdW-DF2": [0.55, 1.17, 0.9, 3.0, 4.5], "r²SCAN+rVV10": [0.51, 1.19, 0.7, 2.8, 4.3], "optB88-vdW": [0.66, 1.26, -0.1, 2.2, 3.8], "RPBE": [0.67, 1.26, -0.1, 2.2, 3.8], "bonds_at_the_saddle": "C–C 1.99 Å", "log10_prefactor": 13.3}, {"step": "CHCHCHC(CH)CHC* → CCHCHC(CH)CHC* + H*", "rev-vdW-DF2": [-0.14, 0.44, 9.7, 10.4, 10.8], "r²SCAN+rVV10": [-0.21, 0.41, 10.0, 10.6, 11.0], "optB88-vdW": [-0.07, 0.51, 9.0, 9.8, 10.3], "RPBE": [-0.1, 0.49, 9.2, 9.9, 10.5], "bonds_at_the_saddle": "C–H 1.59 Å", "log10_prefactor": 14.2}, {"step": "CCHCHC(CH)CHC* → CCHCHC(C)CHC* + H*", "rev-vdW-DF2": [-0.15, 0.42, 10.3, 10.9, 11.3], "r²SCAN+rVV10": [-0.17, 0.44, 10.0, 10.7, 11.1], "optB88-vdW": [-0.15, 0.42, 10.2, 10.8, 11.3], "RPBE": [-0.29, 0.3, 11.5, 11.9, 12.2], "bonds_at_the_saddle": "C–H 1.59 Å", "log10_prefactor": 14.6}, {"step": "CHCHCHC* → CCHCHC* + H*", "rev-vdW-DF2": [-0.25, 0.33, 10.8, 11.2, 11.5], "r²SCAN+rVV10": [-0.31, 0.3, 11.0, 11.4, 11.7], "optB88-vdW": [-0.21, 0.38, 10.2, 10.7, 11.1], "RPBE": [-0.23, 0.36, 10.4, 10.9, 11.3], "bonds_at_the_saddle": "C–H 1.57 Å", "log10_prefactor": 14.1}, {"step": "2 H* → H2*, with no saddle by assumption", "times": "7", "note": "Many starts of H2* fell apart as they relaxed on the learned potential PET-MAD, so the simulation lets it split and rejoin with no saddle, beside any path that has one. DFT didn't test that.", "reaction_energy_eV": {"rev-vdW-DF2": 0.57, "r²SCAN+rVV10": 0.62, "optB88-vdW": 0.53, "RPBE": 0.53}}, {"step": "H2* → H2(g)", "times": "7", "rev-vdW-DF2": [0.47, 0.47, 9.4, 10.2, 10.7], "r²SCAN+rVV10": [0.65, 0.65, 7.4, 8.6, 9.3], "optB88-vdW": [0.39, 0.39, 10.3, 10.9, 11.3], "RPBE": [0.22, 0.22, 12.0, 12.3, 12.6], "log10_prefactor": 14.3}, {"step": "Rh* → Rh(s)", "reaction_energy_eV": {"rev-vdW-DF2": -1.55, "r²SCAN+rVV10": -1.62, "optB88-vdW": -1.47, "RPBE": -1.36}}]}, {"dose": "H2O", "sum": "CCHCHC(C)CHC* + 2 CCHCHC* + 30 H2O(g) → 15 CO2(g) + 67/2 H2(g)", "steps": [{"step": "CCHCHC(C)CHC* → CCHCHCCHC* + C*", "rev-vdW-DF2": [0.17, 1.19, 0.7, 2.9, 4.4], "r²SCAN+rVV10": [-0.02, 1.19, 0.7, 2.8, 4.4], "optB88-vdW": [0.27, 1.19, 0.7, 2.9, 4.4], "RPBE": [0.36, 1.22, 0.4, 2.6, 4.1], "bonds_at_the_saddle": "C–C 2.33 Å", "log10_prefactor": 13.3}, {"step": "CCHCHCCHC* → CHCCHCHC* + C*", "rev-vdW-DF2": [0.24, 1.34, -0.4, 2.0, 3.8], "r²SCAN+rVV10": [0.23, 1.43, -1.3, 1.3, 3.1], "optB88-vdW": [0.16, 1.23, 0.8, 3.0, 4.6], "RPBE": [0.08, 1.16, 1.5, 3.6, 5.1], "bonds_at_the_saddle": "C–C 2.15 Å", "log10_prefactor": 13.8}, {"step": "CHCCHCHC* → CCHCHC* + CH*", "rev-vdW-DF2": [-0.42, 0.83, 4.2, 5.6, 6.7], "r²SCAN+rVV10": [-0.61, 0.8, 4.5, 5.9, 6.9], "optB88-vdW": [-0.27, 0.89, 3.6, 5.1, 6.3], "RPBE": [-0.22, 0.88, 3.6, 5.2, 6.3], "bonds_at_the_saddle": "C–C 2.35 Å", "log10_prefactor": 13.0}, {"step": "CCHCHC* → CHCHC* + C*", "times": "3", "rev-vdW-DF2": [0.54, 1.53, -2.7, 0.0, 2.0], "r²SCAN+rVV10": [0.39, 1.54, -2.8, 0.0, 1.9], "optB88-vdW": [0.56, 1.56, -3.1, -0.3, 1.7], "RPBE": [0.59, 1.58, -3.3, -0.4, 1.6], "bonds_at_the_saddle": "C–C 2.08 Å", "log10_prefactor": 13.5}, {"step": "CHCHC* → CCHC* + H*", "times": "3", "rev-vdW-DF2": [0.23, 0.75, 6.4, 7.6, 8.4], "r²SCAN+rVV10": [0.19, 0.75, 6.4, 7.6, 8.4], "optB88-vdW": [0.32, 0.84, 5.5, 6.8, 7.8], "RPBE": [0.29, 0.81, 5.8, 7.1, 8.0], "bonds_at_the_saddle": "C–H 1.63 Å", "log10_prefactor": 14.2}, {"step": "CCHC* → CHC* + C*", "times": "3", "rev-vdW-DF2": [-0.02, 1.13, 2.1, 4.2, 5.6], "r²SCAN+rVV10": [-0.18, 1.13, 2.2, 4.2, 5.6], "optB88-vdW": [0.04, 1.13, 2.2, 4.2, 5.6], "RPBE": [0.07, 1.18, 1.6, 3.7, 5.2], "bonds_at_the_saddle": "C–C 2.15 Å", "log10_prefactor": 14.1}, {"step": "H2O(g) → H2O*", "times": "30", "rev-vdW-DF2": [-0.5, 0.0, 5.3, 5.2, 5.2], "r²SCAN+rVV10": [-0.64, 0.0, 5.3, 5.2, 5.2], "optB88-vdW": [-0.51, 0.0, 5.3, 5.2, 5.2], "RPBE": [-0.08, 0.0, 3.7, 3.8, 3.9]}, {"step": "CHC* → CH* + C*", "times": "3", "rev-vdW-DF2": [-0.45, 0.87, 3.6, 5.2, 6.3], "r²SCAN+rVV10": [-0.57, 0.85, 3.9, 5.4, 6.5], "optB88-vdW": [-0.45, 0.86, 3.7, 5.2, 6.3], "RPBE": [-0.42, 0.87, 3.6, 5.1, 6.3], "bonds_at_the_saddle": "C–C 2.29 Å", "log10_prefactor": 12.8}, {"step": "CH* → C* + H*", "times": "4", "rev-vdW-DF2": [0.28, 1.03, 3.5, 5.2, 6.4], "r²SCAN+rVV10": [0.17, 0.98, 3.9, 5.6, 6.8], "optB88-vdW": [0.35, 1.09, 2.8, 4.6, 5.9], "RPBE": [0.37, 1.1, 2.7, 4.5, 5.9], "bonds_at_the_saddle": "C–H 1.61 Å", "log10_prefactor": 14.2}, {"step": "2 H* → H2*, with no saddle by assumption", "times": "67/2", "values": "as above"}, {"step": "H2* → H2(g)", "times": "67/2", "values": "as above"}, {"step": "CO2* → CO2(g)", "times": "15", "rev-vdW-DF2": [0.17, 0.17, 12.3, 12.4, 12.5], "r²SCAN+rVV10": [0.27, 0.27, 11.3, 11.6, 11.8], "optB88-vdW": [0.23, 0.23, 11.7, 11.9, 12.1], "RPBE": [-0.11, 0.0, 13.0, 13.1, 13.1], "log10_prefactor": 14.0}, {"step": "H2O* + O* → 2 OH*", "times": "30", "rev-vdW-DF2": [0.26, 0.37, 8.8, 9.2, 9.6], "r²SCAN+rVV10": [0.11, 0.37, 8.7, 9.2, 9.5], "optB88-vdW": [0.26, 0.38, 8.7, 9.2, 9.5], "RPBE": [0.53, 0.53, 6.8, 7.7, 8.5], "bonds_at_the_saddle": "O–H 1.32 Å, H–O 1.14 Å", "log10_prefactor": 12.5}, {"step": "OH* → H* + O*", "times": "60", "rev-vdW-DF2": [-0.29, 1.0, 4.3, 5.8, 6.9], "r²SCAN+rVV10": [-0.29, 1.11, 3.1, 4.8, 6.1], "optB88-vdW": [-0.25, 1.05, 3.8, 5.4, 6.6], "RPBE": [-0.3, 0.97, 4.6, 6.1, 7.1], "bonds_at_the_saddle": "O–H 1.36 Å", "log10_prefactor": 14.6}, {"step": "C* + O* → CO*", "times": "15", "rev-vdW-DF2": [-0.96, 1.84, -6.1, -2.7, -0.3], "r²SCAN+rVV10": [-0.79, 2.03, -8.2, -4.4, -1.8], "optB88-vdW": [-1.0, 1.84, -6.1, -2.7, -0.3], "RPBE": [-1.24, 1.8, -5.7, -2.4, 0.0], "bonds_at_the_saddle": "C–O 1.86 Å", "log10_prefactor": 13.5}, {"step": "CO* + O* → CO2*", "times": "15", "rev-vdW-DF2": [0.95, 1.43, -2.1, 0.6, 2.5], "r²SCAN+rVV10": [1.12, 1.54, -3.2, -0.3, 1.7], "optB88-vdW": [0.86, 1.39, -1.6, 1.0, 2.9], "RPBE": [0.38, 1.36, -1.2, 1.3, 3.1], "bonds_at_the_saddle": "O–C 1.78 Å", "log10_prefactor": 13.2}]}]}, "competing_reactions": {"fastest_steps_of_each_reactant_and_ligand": {"Rh(EtCp)(cod)*": [{"step": "Rh(EtCp)(cod)* → Rh(cyclo[C(CHCH3)CHCHCHCH])(cod)* + H*", "values": "as above"}, {"step": "Rh(EtCp)(cod)* → Rh(cyclo[CH2CH2CHCHCH2CHCHCH])(EtCp)* + H*", "rev-vdW-DF2": [-1.77, 0.65, 7.1, 8.1, 8.8], "r²SCAN+rVV10": [-2.12, 0.65, 7.1, 8.1, 8.8], "optB88-vdW": [-1.59, 0.65, 7.0, 8.0, 8.7], "RPBE": [-0.25, 0.82, 5.3, 6.6, 7.5], "bonds_at_the_saddle": "C–H 1.57 Å", "log10_prefactor": 13.8}, {"step": "Rh(EtCp)(cod)* → Rh(cod)* + (EtCp)*", "note": "Its top isn't a converged saddle, but is held where a learned potential's was.", "rev-vdW-DF2": [-2.12, 0.65, 5.8, 6.9, 7.8], "r²SCAN+rVV10": [-2.32, 0.65, 5.7, 6.9, 7.7], "optB88-vdW": [-2.09, 0.7, 5.2, 6.5, 7.4], "RPBE": [-1.4, 0.75, 4.7, 6.0, 7.0], "log10_prefactor": 12.6}, {"step": "Rh(EtCp)(cod)* → Rh(EtCp)(cod)(g)", "rev-vdW-DF2": [1.56, 1.56, 1.2, 4.0, 6.0], "r²SCAN+rVV10": [1.96, 1.96, -3.0, 0.5, 3.0], "optB88-vdW": [1.63, 1.63, 0.5, 3.5, 5.5], "RPBE": [-0.37, 0.0, 13.0, 13.1, 13.1], "log10_prefactor": 17.8}], "H2O*": [{"step": "H2O* → H2O(g)", "rev-vdW-DF2": [0.5, 0.5, 10.1, 10.8, 11.3], "r²SCAN+rVV10": [0.64, 0.64, 8.6, 9.6, 10.2], "optB88-vdW": [0.51, 0.51, 10.0, 10.7, 11.2], "RPBE": [0.08, 0.08, 13.0, 13.1, 13.1], "log10_prefactor": 15.2}, {"step": "H2O* + O* → 2 OH*", "values": "as above"}, {"step": "H2O* → OH* + H*", "rev-vdW-DF2": [-0.03, 0.92, 4.4, 5.8, 6.7], "r²SCAN+rVV10": [-0.17, 0.97, 3.9, 5.4, 6.4], "optB88-vdW": [0.01, 0.95, 4.1, 5.5, 6.5], "RPBE": [0.24, 1.01, 3.5, 5.0, 6.1], "bonds_at_the_saddle": "O–H 1.53 Å", "log10_prefactor": 13.9}], "(EtCp)*": [{"step": "(EtCp)* → cyclo[C(CHCH3)CHCHCHCH]* + H*", "rev-vdW-DF2": [-0.46, 0.34, 10.3, 10.8, 11.2], "r²SCAN+rVV10": [-0.56, 0.31, 10.7, 11.1, 11.4], "optB88-vdW": [-0.39, 0.43, 9.4, 10.1, 10.5], "RPBE": [-0.27, 0.48, 8.9, 9.7, 10.2], "bonds_at_the_saddle": "C–H 1.42 Å", "log10_prefactor": 13.8}], "cod*": [{"step": "cod* → cyclo[CH2CH2CHCHCH2CHCHCH]* + H*", "rev-vdW-DF2": [-0.63, 0.23, 11.5, 11.7, 11.9], "r²SCAN+rVV10": [-0.7, 0.22, 11.5, 11.7, 11.9], "optB88-vdW": [-0.54, 0.31, 10.6, 11.0, 11.3], "RPBE": [-0.46, 0.35, 10.1, 10.6, 11.0], "bonds_at_the_saddle": "C–H 1.33 Å", "log10_prefactor": 13.7}, {"step": "cod* → cod(g)", "rev-vdW-DF2": [2.06, 2.06, -3.5, 0.4, 3.1], "r²SCAN+rVV10": [2.57, 2.57, -9.0, -4.1, -0.8], "optB88-vdW": [1.95, 1.95, -2.3, 1.3, 3.9], "RPBE": [-0.06, 0.0, 13.0, 13.1, 13.1], "log10_prefactor": 18.5}]}, "the_precursor_alone": {"about": "One dose and purge of the precursor on the clean face at 400 °C, in rev-vdW-DF2's simulation.", "gases_given_off_less_taken_up_per_nm2": {"H2(g)": 8.6, "Rh(EtCp)(cod)(g)": -1.2}, "left_on_each_nm2": {"CCHCHC(C)CHC*": 1.5, "CCHCHCHC*": 0.98, "CCHCHC*": 0.88}, "one_of_its_routes": "Rh(EtCp)(cod)(g) → Rh(s) + CCHCHC(C)CHC* + 2 CCHCHC* + 7 H2(g)", "steps": [{"step": "Rh(EtCp)(cod)(g) → Rh(EtCp)(cod)*", "values": "as above"}, {"step": "Rh(EtCp)(cod)* → Rh(cyclo[C(CHCH3)CHCHCHCH])(cod)* + H*", "values": "as above"}, {"step": "Rh(cyclo[C(CHCH3)CHCHCHCH])(cod)* → Rh(cod)* + cyclo[C(CHCH3)CHCHCHCH]*", "values": "as above"}, {"step": "Rh(cod)* → Rh(cyclo[CH2CH2CHCHCH2CHCHCH])* + H*", "values": "as above"}, {"step": "Rh(cyclo[CH2CH2CHCHCH2CHCHCH])* → Rh* + cyclo[CH2CH2CHCHCH2CHCHCH]*", "values": "as above"}, {"step": "cyclo[CH2CH2CHCHCH2CHCHCH]* → cyclo[CH2CHCHCHCH2CHCHCH]* + H*", "values": "as above"}, {"step": "cyclo[CH2CHCHCHCH2CHCHCH]* → cyclo[CCHCH2CHCHCHCH2CH]* + H*", "values": "as above"}, {"step": "cyclo[CCHCH2CHCHCHCH2CH]* → cyclo[CCCH2CHCHCHCH2CH]* + H*", "values": "as above"}, {"step": "cyclo[CCCH2CHCHCHCH2CH]* → cyclo[CCCH2CHCHCCH2CH]* + H*", "values": "as above"}, {"step": "cyclo[CCCH2CHCHCCH2CH]* → cyclo[CCCH2CHCHCCHCH]* + H*", "values": "as above"}, {"step": "cyclo[CCCH2CHCHCCHCH]* → cyclo[CCCHCHCCHCHCH]* + H*", "values": "as above"}, {"step": "cyclo[CCCHCHCCHCHCH]* → CCHCHCHCCHCHC*", "values": "as above"}, {"step": "cyclo[C(CHCH3)CHCHCHCH]* → cyclo[C(CHCH2)CHCHCHCH]* + H*", "values": "as above"}, {"step": "cyclo[C(CHCH2)CHCHCHCH]* → cyclo[C(CHCH)CHCHCHCH]* + H*", "values": "as above"}, {"step": "cyclo[C(CHCH)CHCHCHCH]* → cyclo[C(CHC)CHCHCHCH]* + H*", "values": "as above"}, {"step": "CCHCHCHCCHCHC* → CHCHCHC* + CCHCHC*", "values": "as above"}, {"step": "cyclo[C(CHC)CHCHCHCH]* → CHCHCHC(CH)CHC*", "values": "as above"}, {"step": "CHCHCHC(CH)CHC* → CCHCHC(CH)CHC* + H*", "values": "as above"}, {"step": "CCHCHC(CH)CHC* → CCHCHC(C)CHC* + H*", "values": "as above"}, {"step": "CHCHCHC* → CCHCHC* + H*", "values": "as above"}, {"step": "2 H* → H2*, with no saddle by assumption", "times": "7", "values": "as above"}, {"step": "H2* → H2(g)", "times": "7", "values": "as above"}, {"step": "Rh* → Rh(s)", "values": "as above"}]}, "by_thermodynamics": {"about": "Each reactant's most favourable overall reaction by itself or with the film, whatever its rate, among the calculated solids and this network's gases, by rev-vdW-DF2's free energy at 300 °C.", "Rh(EtCp)(cod)": {"reaction": "Rh(EtCp)(cod)(g) → Rh(s) + 39/4 C(s) + 21/4 CH4(g)", "electronic energy, and free energy at 200, 300 and 400 °C with each gas at 1 bar, in eV": {"rev-vdW-DF2": [-5.4, -8.44, -9.0, -9.54], "r²SCAN+rVV10": [-5.55, -8.59, -9.15, -9.69], "optB88-vdW": [-5.59, -8.63, -9.19, -9.73], "RPBE": [-4.87, -7.9, -8.46, -9.0]}, "agreement": "The functionals agree on the sign at 300 °C, where they differ by up to 0.73 eV, or 8% of its mean size."}, "H2O": "none"}, "decomposition_in_the_gas": {"method": "Single points in Gaussian bases in our DFT code, on PBE0-D3(BJ) structures, for the single steps that a search with the learned potential OrbMol-v2 found likeliest. Saddles have transition-state theory's rates, and bonds that break without one a ceiling, from rejoining at every collision. The rates are for 10 Pa of the vapour in 100 Pa of N2, and are forward ones alone, so less is lost where the products rejoin. Surfaces, chains and routes of several steps aren't counted, and can be far faster. Against 5 measured rates of silanes' and aluminium alkyls' eliminations at high pressure, the rates were off by a mean factor of 18.1 in ωB97M-V, 19.8 in PBE0-D3(BJ) and 86.0 in r²SCAN-D4. As free-energy barriers, in ωB97M-V, 8 differences between them of over 0.2 eV (0.68 on average) were 29% off, and 100% had the right sign. So ωB97M-V missed our pass mark (tenfold, with differences under 50% off and 85% right in sign). No transition metal's rate was checked, nor the slowing at low pressure. These rates aren't in the simulation.", "Rh(EtCp)(cod)": {"fastest_at_400_°C": "Rh(EtCp)(cod) → Rh(EtCp) + cod", "doubts": ["A cyclic diene can pass its hydrogens to the metal and on to another ligand, or lose them as H2, in several steps, which the total lacks.", "Some of these results are doubtful; see the notes after them."], "log10 of a ceiling on the calculated channels' forward rate per second at 200, 300 and 400 °C": {"ωB97M-V": [-15.5, -9.0, -4.5], "PBE0-D3(BJ)": [-16.2, -10.0, -5.5], "r²SCAN-D4": [-12.9, -7.2, -3.3], "ωB97M(2)": [-18.1, -11.7, -7.0]}, "notes_on_the_results": {"doubts": ["The fastest channel, Rh(EtCp)(cod) → Rh(EtCp) + cod, needs a change of spin, so its real rate may be lower by many powers of ten.", "ωB97M-V's energy of Rh(EtCp)(cod) → Rh(EtCp) + cod is 54 kJ/mol below CCSD(T)'s 402 (both electronic), so the main value is unsure."]}}, "H2O": {"fastest_at_400_°C": "H2O → OH + H", "log10 of a ceiling on the calculated channels' forward rate per second at 200, 300 and 400 °C": {"ωB97M-V": [-45.4, -36.0, -29.4], "PBE0-D3(BJ)": [-44.1, -35.0, -28.5], "r²SCAN-D4": [-44.1, -34.9, -28.5], "ωB97M(2)": [-45.7, -36.3, -29.6], "CCSD(T)": [-45.7, -36.3, -29.6]}}}}, "simulated_growth": {"about": "Simulated every 25 °C. Growth is the metal's atoms a nm² in the last cycle, and counts from 0.15. It's unlimited, as in chemical vapour deposition, if it's over 30 or if a dose of the precursor by itself still deposits over a quarter as much after 200 to 1,900 s of it, on the shared steps, which lack any traps or routes that this cycle's add. That deposit may then still be changing, by tenfold or more. What one reactant deposits otherwise is named at about that share, and etching is a net loss of the metal. Such rates assume an endless supply of gas. Self-limited growth needn't be saturated, since the cycle may clear the residues that stop a reactant by itself. A window is where growth is self-limited, the metal's share of the deposit is within 9 at.% of the film's, the precursor doesn't go on depositing with its residues, and no foreign solid is named. One is named only if it's favoured at the end of every dose (in unlimited growth, of the precursor's), among the elements and the incomplete set of compounds, nearly all binary, that were calculated. The face also has to hold over one atom a nm² of each of its foreign elements, even if only in whole ligands, so a solid may be favoured within a window too. Of several, the one that gains most for each of its atoms is named, though another may be more stable. Where the cycles swing, and no solid passes that test in all of them, one that passes it in over half of them is named. All four functionals put every checked deposition from a halide, a carbonyl or RuO4 too far uphill, by about half of its enthalpy's mean size, so a lack of growth, or etching, may be false even where they agree.", "doubt": "The precursor's carbon has no sink in the model's main runs, so any that stays shuts the face, and limits the growth by assumption. A lack of deposition by the precursor alone, or a window's upper end, is therefore no sign that it's stable. In the other limit, if its carbon can also become graphite with no barrier, which may be too easy, the precursor alone first goes on depositing at 325 °C in rev-vdW-DF2. Only bare C atoms and chains become graphite, so any other fragments can jam the face, and delay that by over 100 K. At 300 to 325 °C in optB88-vdW the cycles don't settle, but swing, and their mean is given. Such swings need the model's uniform layer, and may not be real. Whether rev-vdW-DF2 has a window rests on which adsorbates are assumed to crowd each other.", "rev-vdW-DF2": {"outcomes": {"50 to 300 °C": "no growth of Rh, with solid C favoured", "325 °C": "self-limited growth, with solid C favoured", "350 to 650 °C": "self-limited growth"}, "°C": [100, 150, 200, 250, 300, 350, 400], "Rh in a cycle": [0, 0, 0, 0, 0.0054, 1.2, 1.3], "Rh from the precursor alone, with no sink for its carbon": [0, 0, 0, 0, 0, 0, 0], "Rh from the precursor alone, if its residues can form solids, and its carbon graphite, with no barrier": [0, 0, 0, 0.0077, 0, 1.5, 2.5], "C left in broken ligands by its first dose": [17, 21, 21, 20, 20, 19, 19], "at_300_°C_where_the_cycles_give_no_growth": {"left_on_each_nm2": {"O*": 8.0, "CCHCHC*": 3.1, "CCHCHC(C)CHC*": 0.51, "CCHCHCHC*": 0.43}, "most_limiting_step": "H2* → H2(g), in the dose and purge of H2O. Its barrier on the bare face is 0.47 eV. Made ten times faster both ways, it raises the growth a few cycles later from 0.0053 to 0.011, the most of 38 tried that pile up no residue. Over the last 20 of 200 more cycles the mean growth is 0.13 with that haste, and 0.0072 without."}}, "r²SCAN+rVV10": {"outcomes": {"50 to 325 °C": "no growth of Rh, with solid C favoured", "350 °C": "self-limited growth, with solid C favoured", "375 to 650 °C": "self-limited growth"}, "°C": [100, 150, 200, 250, 300, 350, 400], "Rh in a cycle": [0, 0, 0, 0, 0, 0.49, 1.3], "Rh from the precursor alone, with no sink for its carbon": [0, 0, 0, 0, 0, 0, 0], "Rh from the precursor alone, if its residues can form solids, and its carbon graphite, with no barrier": [0, 0, 0, 0, 0, 1.1, 2.0], "C left in broken ligands by its first dose": [17, 22, 22, 21, 20, 20, 19], "at_325_°C_where_the_cycles_give_no_growth": {"left_on_each_nm2": {"O*": 8.5, "CCHCHC*": 2.1, "CCHCHC(C)CHC*": 1.2, "CCHCHCHC*": 0.3}}}, "optB88-vdW": {"outcomes": {"50 to 300 °C": "no growth of Rh, with solid C favoured", "325 to 350 °C": "self-limited growth, with solid C favoured", "375 to 650 °C": "self-limited growth"}, "°C": [100, 150, 200, 250, 300, 350, 400], "Rh in a cycle": [0, 0, 0, 0, 0.036, 1.2, 1.3], "Rh from the precursor alone, with no sink for its carbon": [0.017, 0, 0, 0, 0, 0, 0], "Rh from the precursor alone, if its residues can form solids, and its carbon graphite, with no barrier": [0.017, 0, 0, 0, 0, 1.3, 2.7], "where_the_layer_swings_from_cycle_to_cycle_so_that_the_last_ones'_mean_is_given": "300 to 350 °C", "C left in broken ligands by its first dose": [17, 19, 21, 20, 20, 19, 19], "at_300_°C_where_the_cycles_give_no_growth": {"left_on_each_nm2": {"O*": 7.3, "CCHCHCHC*": 2.4, "CCHCHC*": 1.3, "CCHCHC(C)CHC*": 0.13}}}, "RPBE": {"outcomes": {"50 to 650 °C": "no growth of Rh"}, "°C": [100, 150, 200, 250, 300, 350, 400], "Rh in a cycle": [0, 0, 0, 0, 0, 0, 0], "Rh from the precursor alone, with no sink for its carbon": [0, 0, 0, 0, 0, 0, 0], "Rh from the precursor alone, if its residues can form solids, and its carbon graphite, with no barrier": [0, 0, 0, 0, 0, 0, 0], "C left in broken ligands by its first dose": [0, 0, 0, 0, 0, 0, 0], "at_400_°C_where_the_cycles_give_no_growth": {"left_on_each_nm2": {"O*": 6.8}, "most_limiting_step": "Rh(EtCp)(cod)* → Rh(cyclo[C(CHCH3)CHCHCHCH])(cod)* + H*, in the dose and purge of Rh(EtCp)(cod). Its barrier on the bare face is 0.69 eV. Made ten times faster both ways, it raises the growth a few cycles later from 1.1e-07 to 8.1e-07, the most of 45 tried that pile up no residue. Over the last 20 of 200 more cycles the mean growth is 9.8e-07 with that haste, and 1.1e-07 without."}}, "rev-vdW-DF2, if every adsorbate crowds every other": {"50 to 375 °C": "no growth of Rh, with solid C favoured", "400 to 425 °C": "self-limited growth, with solid C favoured", "450 to 575 °C": "no growth of Rh, with solid C favoured", "600 °C": "self-limited growth, with solid C favoured", "625 to 650 °C": "self-limited growth"}}, "one_simulated_cycle": {"about": "Cycle 4 of rev-vdW-DF2's simulation at 375 °C, on each nm². Only the largest amounts are given.", "doses": [{"dose": "Rh(EtCp)(cod)", "gases_given_off_less_taken_up": {"H2(g)": 7.2, "H2O(g)": 2.0, "Rh(EtCp)(cod)(g)": -1.3, "CO2(g)": 0.84, "CO(g)": 0.61}, "left_after_its_purge": {"O*": 3.8, "CCHCHC(C)CHC*": 1.4, "CCHCHCHC*": 1.1, "CCHCHC*": 0.77, "C*": 0.061}}, {"dose": "H2O", "gases_given_off_less_taken_up": {"H2(g)": 45, "H2O(g)": -40, "CO2(g)": 18, "CO(g)": 0.13}, "left_after_its_purge": {"O*": 8.0}}]}, "simulated_window_up_to_400_°C": {"rev-vdW-DF2": "350 to 400 °C", "r²SCAN+rVV10": "375 to 400 °C", "optB88-vdW": "375 to 400 °C", "RPBE": "none", "agreement": "The functionals disagree on whether there is one.", "rev-vdW-DF2, if every adsorbate crowds every other": "none", "what the precursor's own deposition leaves of each window if its carbon can also become graphite with no barrier": {"rev-vdW-DF2": "none", "r²SCAN+rVV10": "none", "optB88-vdW": "none"}, "caveat": "Within rev-vdW-DF2's window, a long dose of the precursor by itself favours solid C. It might go on decomposing on that solid, which the model can't show, so a real window may end far lower.", "solids_within_a_cycle": "At 375 °C rev-vdW-DF2 favours solid C after Rh(EtCp)(cod), by 0.84 eV an atom. The model keeps such atoms on top, for another dose to remove, so a real film may be less pure, or that solid.", "self-limited growth, without the window's other conditions": {"rev-vdW-DF2": "325 to 400 °C", "r²SCAN+rVV10": "350 to 400 °C", "optB88-vdW": "325 to 400 °C", "RPBE": "none"}}}